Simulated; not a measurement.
{"series": "SiH4* → SiH3* + H* on NbSi₂(10-12)", "what_changes": "the layer that covers the face", "about": "These values are gathered from the members' own records, and the series may have further members that aren't given here. A pair of members is compared in the methods that have both. The methods disagree on it if two put it in opposite orders, each by more than any stated margin, and it's otherwise too close to tell if one is within that margin. Signs are counted likewise. A percentage is null where the mean size is within the margin. Agreement between methods doesn't show that they're right.", "quantities": [{"quantity": "the top above the free molecule, in eV", "methods_and_checks": ["Plane-wave PAW DFT. rev-vdW-DF2 made the structures and vibrations, from starts that learned potentials proposed, and r²SCAN+rVV10, optB88-vdW and RPBE are single points on those structures. optB88-vdW is close kin to rev-vdW-DF2, so their agreement shows little. RPBE has no dispersion, so it binds large fragments too weakly, to the slab and to each other. A star marks what is adsorbed. Energies are electronic, with no zero-point energy unless they say so. PET-MAD ran with D3 dispersion. A covered cell keeps its whole layer, and no barrier to getting through that is counted. Against 15 barriers of small molecules on Ru, Rh, Ir and NiAl, derived from measurements (three are those of functionals that match molecular beams, one of them RPBE), the mean absolute error was 0.41 eV (46% of the mean size) in rev-vdW-DF2, 0.50 (55%) in r²SCAN+rVV10, 0.35 (39%) in optB88-vdW and 0.16 (18%) in RPBE. On average rev-vdW-DF2 put the 7 from the gas 0.56 eV (77%) too low, the 5 splittings on the surface 0.29 eV (31%) too low and the 3 recombinations 0.28 eV (22%) too high. In rev-vdW-DF2, 29 differences between them of over 0.2 eV (0.87 on average) were 58% off, and 86% had the right sign. So rev-vdW-DF2 missed our pass mark (0.2 eV and 25%, with differences under 50% off and 85% right in sign). RPBE met it. Trends between faces are barely tested. No measured case had a halogen, a precursor or a large ligand, or was on Mo or a silicide. That check is of clean faces. Among spectators only two values were checked, water's binding among O on Ru and CO's barrier to burning among O on Rh (with 0.44 of a layer, against the measured 0.5), and the mean absolute error was 0.18 eV (20% of the mean size) in rev-vdW-DF2, 0.33 (37%) in r²SCAN+rVV10, 0.18 (21%) in optB88-vdW and 0.27 (30%) in RPBE. These are too few for a pass."], "members": [{"member": "none", "rev-vdW-DF2": -0.82, "r²SCAN+rVV10": -0.87, "optB88-vdW": -0.64, "RPBE": -0.18}, {"member": "N(CH3)2*, 6 in the cell, or 3.9 a nm²", "note": "Its own record lists doubts. ", "rev-vdW-DF2": -0.3, "r²SCAN+rVV10": -0.35, "optB88-vdW": -0.14, "RPBE": 0.63}, {"member": "I*, 8 in the cell, or 5.2 a nm²", "note": "Its own record lists doubts. ", "r²SCAN+rVV10": -0.14, "optB88-vdW": -0.01, "RPBE": 0.53}, {"member": "Br*, 10 in the cell, or 6.5 a nm²", "note": "Its own record lists doubts.", "rev-vdW-DF2": 0.4, "r²SCAN+rVV10": 0.48, "optB88-vdW": 0.52, "RPBE": 1.21}, {"member": "CH3*, 12 in the cell, or 7.8 a nm²", "note": "Its own record lists doubts. ", "rev-vdW-DF2": -0.22, "r²SCAN+rVV10": -0.24, "optB88-vdW": -0.03, "RPBE": 0.64}, {"member": "CH3O*, 12 in the cell, or 7.8 a nm²", "note": "In DFT a rough band between a minimum of the reactants and one of the products showed no saddle above both, so the top is the highest minimum on it. Its own record lists doubts. ", "rev-vdW-DF2": 0.36, "r²SCAN+rVV10": 0.35, "optB88-vdW": 0.48, "RPBE": 1.3}, {"member": "Cl*, 14 in the cell, or 9.1 a nm²", "note": "On the lowest proposed path DFT found no saddle, and its start relaxed straight to the products. Its own record lists doubts. ", "r²SCAN+rVV10": 0.29, "optB88-vdW": 0.4, "RPBE": 0.91}, {"member": "Si*, 21 in the cell, or 13.7 a nm²", "note": "Its own record lists doubts. ", "rev-vdW-DF2": 0.32, "r²SCAN+rVV10": 0.29, "optB88-vdW": 0.41, "RPBE": 0.94}, {"member": "F*, 25 in the cell, or 16.3 a nm²", "note": "Its own record lists doubts. ", "rev-vdW-DF2": 1.36, "r²SCAN+rVV10": 1.34, "optB88-vdW": 1.36, "RPBE": 2.29}, {"member": "Nb*, 26 in the cell, or 16.9 a nm²", "note": "Its own record lists doubts.", "rev-vdW-DF2": -2.31, "r²SCAN+rVV10": -2.54, "optB88-vdW": -2.18, "RPBE": -1.81}]}]}